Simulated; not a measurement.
{"formula": "Mg2ZnSe2S", "space_group": "Cmc2_1", "property": "point defect", "of": {"defect": "F on S's site"}, "method": {"name": "HSE06 supercell at one k-point, with the atoms held where r²SCAN left them after a search in PBEsol, and corrected for its size", "program": "VASP 6.6.1, with our DFT code for the band gap and the permittivities, and pydefect 0.10.1 for the correction"}, "notes": ["Charges from +1 to −1 were calculated, in a supercell of 48 atoms whose images lie 9.6 Å apart. There, at one mean-value k-point, away from Γ, VASP relaxed twelve defect structures with PBEsol, and then, with r²SCAN, the best at each charge that the defect held. A relaxation stops, often at its first step in the second functional, once it is predicted to gain under 4 meV more in the first or 8 meV in the second, and that gain is counted. One that runs out of steps may have up to 50 meV left. The size correction (after Kumagai and Oba) uses a static permittivity of 7.2 to 7.8 by axis.", "Only the nearest neighbours are listed, so longer bonds may be left out.", "The remaining notes are on the crystal's structure and ground state.", "The gap in r²SCAN is typically 20 to 30% too narrow, by our tests."], "caution": "Some of these results are doubtful; see the notes after them.", "structure": {"cell": {"a": 12.335, "b": 7.063, "c": 6.575}, "sites": [["Mg", "8b", 0.1598, 0.1744, 0], ["Zn", "4a", 0, 0.3483, 0.4813], ["Se", "8b", 0.1596, 0.1752, 0.6086], ["S", "4a", 0, 0.3472, 0.1233]], "relaxed_in": "r²SCAN", "starting_structure": "a calculated one from the Alexandria database"}, "values": {"host_band_gap_eV": 3.53, "stable_charges": [1, -1], "transition_levels": [{"charges": "+1/-1", "above_valence_band_eV": 2.75, "below_conduction_band_eV": 0.79}]}, "ground_state": {"method": "r²SCAN", "program": "our DFT code", "energy_above_hull_meV_per_atom": 30, "magnetic_order": "none"}, "notes_on_the_results": {"notes": ["VASP then ran HSE06 on four of the defect's structures and on the perfect cell, with the atoms held. Those are the states that were stable in r²SCAN or might become so, and the hybrid hasn't tested any other charge. The valence-band top is the perfect cell's highest level, moved by r²SCAN's step from its k-point to the true top, and the gap of 3.5 eV is HSE06's by our DFT code.", "As the Fermi level rises through the gap, the defect's charge goes from +1 to −1. (+1/−1) lies 2.75 eV above the valence-band top and 0.79 eV below the conduction-band bottom. It takes more than one electron at once (negative U), and there the charge 0 lies 0.42 eV higher.", "Counting from the valence-band top, the study from r²SCAN's energies, in the same gap, has (+1/−1) at 2.66 eV.", "At a charge of +1, it has 2 Mg at 1.93 Å, where S had 2 Zn at 2.35 Å and 2 Mg at 2.46 Å (of which 2 Zn are now 3.39 to 3.49 Å away), and lies 0.7 Å off the site, and 2 Zn atoms have moved 0.6 to 0.7 Å away from the defect's site. At a charge of −1, it has 2 Mg at 1.88 Å, where S had 2 Zn at 2.35 Å and 2 Mg at 2.46 Å (of which 2 Zn are now 3.01 to 3.04 Å away), and lies 1.4 Å off the site, and one Zn atom has moved 0.8 Å towards the defect's site.", "HSE06 often makes so wide a gap too narrow, by a few tenths of an eV or, in the widest, by over 2 eV, so levels may lie further from one edge or both than is given, and one just inside the true gap may be missed."], "on_the_method": {"known_error": "Twenty donors' levels were 0.13 eV from measured ones on average, but the eight deeper than 0.1 eV were 0.3 off and the worst 1.2."}}, "run_times": {"this_property": ["Our DFT code, r²SCAN single point (12 atoms, 36 k-points): 10 s on 4 vCPUs (AMD EPYC).", "Our DFT code, HSE06 single point (12 atoms, 3×3×3 k-mesh): 38 s on 16 vCPUs (AMD EPYC).", "Our DFT code, r²SCAN single point with band energies (12 atoms, 64 k-points, bands at 4 k-points): 14 s on 4 vCPUs (AMD EPYC).", "Our DFT code, r²SCAN DFPT Γ-point phonons, permittivity and Born charges with their ground state (12 atoms, 36 k-points, further k-points of its own for the field's response): 40 s on 16 vCPUs (AMD EPYC).", "pydefect, finite-size charge corrections, 17 runs: 2 to 4 s each on 4 vCPUs, summing to 39 s.", "Its runs, timed or not, include those on the perfect crystal, and the semilocal search for the defect's structures."]}}